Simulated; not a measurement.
{"step": "CH2C* → CH2* + C*", "face": "NiAl(100)", "about": "Part of a network of reactions for the thermal atomic layer deposition of NiAl on itself. The slab was cut from the crystal at rev-vdW-DF2's lattice (a = 2.881 Å), and is 8.6 Å thick, with its lowest 57% of atoms held and Al outermost. In rev-vdW-DF2 its surface energy is 26% above that of the lowest face that was tried, (110), at chemical potentials midway between those of the film's equilibria with its two neighbouring solids. In rev-vdW-DF2's tests of this slab with Cl, CO and an adatom, a finer k-mesh than the energies' moved an energy of adsorption by up to 0.02 eV (1.4%), a wider cell (where the site was the same) by 0.007 eV (0.4%), and more held layers by 0.03 eV (1.9%), where the percentages are of those energies' mean size.", "method": "Plane-wave PAW DFT in our DFT code. rev-vdW-DF2 made the structures and vibrations, from starts that learned potentials proposed, and r²SCAN+rVV10, optB88-vdW and RPBE are single points on those structures. optB88-vdW is close kin to rev-vdW-DF2, so their agreement shows little, and RPBE has no dispersion, so it binds large fragments too weakly. A star marks what is adsorbed. Each fragment is alone in its cell on a clean face, where a film that grows is crowded and rough. Energies are electronic, with no zero-point energy unless they say so. The slab is Al48Ni36, with its lowest 48 atoms held, in a cell of 1.00 nm² by 25 Å, with a dipole correction. Its k-mesh is 2×2 shifted for structures and 3×3 shifted for energies, which are extrapolated from a Gaussian smearing of 0.2 eV. Each energy had a search for lower electronic states. rev-vdW-DF2's also tested for a magnet, and the other methods have spin only where it found one. Wavenumbers are with the slab held still, so by the reduced mass the stretch of a bond to one of its atoms is too low, by up to about half where that atom is much the lighter. Reactants and products are each at their lowest found, and apart, from runs that aren't among those timed here. Atoms count as bonded within 1.22 times the sum of their covalent radii plus 0.1 Å, and hollows of different stacking aren't told apart.", "search": "The learned potential PET-MAD began 18 scans and 40 guesses with the bonds half made, and refined the lowest, which it also tried at 24 other places. Another learned potential climbed from 32 copies of the lowest tops. DFT tried 2 of the lowest paths, and a lower one may exist. Moves between sites and conformers are taken to be faster than the step. One calculator jumped between all these structures, which is the likely cause of any warning on its trajectory's energy.", "known_errors": ["Against 15 barriers of small molecules on Ru, Rh, Ir and NiAl, derived from measurements (three are those of functionals that match molecular beams, one of them RPBE), the mean absolute error was 0.41 eV (46% of the mean size) in rev-vdW-DF2, 0.50 (55%) in r²SCAN+rVV10, 0.35 (39%) in optB88-vdW and 0.16 (18%) in RPBE. On average rev-vdW-DF2 put the 7 from the gas 0.56 eV (77%) too low, the 5 splittings on the surface 0.29 eV (31%) too low and the 3 recombinations 0.28 eV (22%) too high. In rev-vdW-DF2, 29 differences between them of over 0.2 eV (0.87 on average) were 58% off, and 86% had the right sign. So rev-vdW-DF2 missed our pass mark (0.2 eV and 25%, with differences under 50% off and 85% right in sign). RPBE met it. Trends between faces are barely tested. No measured case had a halogen, a precursor or a large ligand, or was on Mo or a silicide.", "A random 162 steps were searched again on PET-MAD alone, about three times as hard and from another seed. In rev-vdW-DF2 its top was over 0.1 eV lower (about 14% of a typical barrier) in 24, and that much higher in 11. Only 10 of the lower ones were converged saddles that lead to the products, and those were at most 0.5 eV lower.", "As a test of the program alone, VASP made r²SCAN+rVV10 single points on the same structures for 1099 steps of smaller fragments without spin. Its barriers differed from our DFT code's by a mean 0.004 eV (0.6% of their mean size), and by at most 0.03."], "outcome": "The top is a saddle that was converged on DFT's forces, with a negative curvature along its mode. DFT relaxations from its two sides gave the structures before and after it. Those could stop at 0.05 eV/Å, so either may be a shelf and no true minimum.", "top_above_the_reactants_eV": {"rev-vdW-DF2": 1.41, "r²SCAN+rVV10": 1.52, "optB88-vdW": 1.37, "RPBE": 1.47, "range": "0.15 eV, 10% of their mean size (0.15 eV without RPBE)"}, "reaction_energy_eV": {"rev-vdW-DF2": -0.83, "r²SCAN+rVV10": -0.91, "optB88-vdW": -0.93, "RPBE": -0.85, "range": "0.10 eV, 11% of their mean size (0.10 eV without RPBE)", "signs": "agree"}, "rates": {"about": "By transition-state theory, at kT/h over the highest in free energy of the top and the two sides, with no tunnelling, diffusion or count of equivalent paths. Where two fragments meet, a constant is per site, and is to be multiplied by both coverages. The adsorbate's atoms vibrate harmonically on a rigid slab, with imaginary modes and those under 50 cm⁻¹ raised to that, which understates the entropy of what is loosely bound.", "°C": [200, 300, 400], "forward": {"rev-vdW-DF2_zero_point_change_to_the_top_eV": -0.08, "rev-vdW-DF2_prefactor_over_the_top_at_300_°C_per_s": "7.0e+12", "log10_rate_constant_per_s": {"rev-vdW-DF2": [-1.4, 1.1, 2.9], "r²SCAN+rVV10": [-2.6, 0.1, 2.1], "optB88-vdW": [-1.0, 1.5, 3.2], "RPBE": [-2.0, 0.6, 2.5], "range": [1.6, 1.4, 1.1], "range_without_RPBE": [1.6, 1.4, 1.1]}}, "backward": {"rev-vdW-DF2_zero_point_change_to_the_top_eV": -0.04, "rev-vdW-DF2_prefactor_over_the_top_at_300_°C_per_s": "8.8e+12", "log10_rate_constant_per_s": {"rev-vdW-DF2": [-10.6, -6.4, -3.5], "r²SCAN+rVV10": [-12.5, -8.1, -4.9], "optB88-vdW": [-11.2, -6.9, -4.0], "RPBE": [-11.3, -7.0, -4.0], "range": [1.9, 1.7, 1.4], "range_without_RPBE": [1.9, 1.7, 1.4]}}}, "in_rev-vdW-DF2": {"apart": {"CH2C*": "C to 4 Al and 1 Ni; C to 1 Al", "CH2*": "C to 2 Al", "C*": "C to 4 Al and 1 Ni"}, "along_the_path": {"before": {"eV_against_the_top_on_the_structures_mesh": -1.43, "parting_C1–C2_Å": 1.52, "bonded": "C to 4 Al and 1 Ni; C to 1 Al"}, "top": {"eV_against_the_top_on_the_structures_mesh": 0.0, "parting_C1–C2_Å": 2.21, "bonded": "C to 4 Al and 1 Ni; C to 2 Al"}, "after": {"eV_against_the_top_on_the_structures_mesh": -0.58, "parting_C1–C2_Å": 2.79, "bonded": "C to 4 Al and 1 Ni; C to 2 Al"}}, "at_the_top": {"bonds_to_the_slab_Å": {"C1–Al(s)": [1.95, 1.96, 2.08, 2.33], "C1–Ni(s)": [2.03], "C2–Al(s)": [1.98, 2.21]}, "own_bonds_Å": {"C2–H3": 1.09, "C2–H4": 1.11}, "bader_charge_e": -3.14, "bader_charges_e": {"C1": -2.1, "C2": -1.08, "H3": 0.04, "H4": 0.0}, "work_function_eV": {"clean": 4.22, "with_it": 4.26}, "d_band_centre_of_the_bonded_atoms_when_clean_eV": -1.98, "largest_move_of_a_slab_atom_Å": 0.23, "wavenumbers_cm-1": "393i 234 303 418 503 556 628 639 778 1289 2810 3043", "structure_Å": "C1 0.00 0.00 0.43; C2 0.75 1.68 1.67; H3 0.32 1.18 2.54; H4 1.68 2.22 1.95; Ni(s) 0.09 0.29 -1.57; Al(s) 0.58 -1.82 0.03; Al(s) -0.30 2.28 0.11; Al(s) 1.94 0.69 0.09; Al(s) -1.92 -0.08 0.02"}}, "run_times": ["a search for a fragment's poses with the learned potential PET-MAD (88 atoms): 162 s on 16 vCPUs (AMD EPYC).", "a search for a step's saddles with the learned potential PET-MAD (88 atoms): 675 s on 16 vCPUs (AMD EPYC).", "rev-vdW-DF2 search for a saddle and its ends in our DFT code, with the learned potential PET-MAD choosing the steps (88 atoms): 1,269 s on 16 vCPUs (Intel Xeon).", "rev-vdW-DF2 relaxation of a slab in our DFT code (84 atoms): 53 s on 16 vCPUs (Intel Xeon).", "rev-vdW-DF2 single point on a slab in our DFT code, with a search for lower electronic states, 3 runs (84 to 88 atoms): 25 to 516 s each on 16 vCPUs (AMD EPYC, Intel Xeon).", "r²SCAN+rVV10 single point on a slab in our DFT code, with a search for lower electronic states, 2 runs (84 to 88 atoms): 214 to 243 s each on 16 vCPUs (Intel Xeon).", "optB88-vdW single point on a slab in our DFT code, with a search for lower electronic states, 2 runs (84 to 88 atoms): 37 s each on 16 vCPUs (AMD EPYC).", "RPBE single point on a slab in our DFT code, with a search for lower electronic states, 2 runs (84 to 88 atoms): 28 to 58 s each on 16 vCPUs (AMD EPYC, Intel Xeon).", "searches for saddles and their ends with a learned potential, and not DFT (88 atoms): 18 s on one shared H100.", "rev-vdW-DF2 force constants of an adsorbate by finite differences in our DFT code (88 atoms): 301 s on 16 vCPUs (AMD EPYC)."]}